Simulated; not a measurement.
{"formula": "Sr2ScNi3As4", "space_group": "P-4m2", "property": "orbital make-up of the electronic states", "method": {"name": "r²SCAN, with Löwdin's projections of the states", "program": "our DFT code", "known_error": "In our tests on 61 crystals, our DFT code and VASP agreed within 0.05 eV on a centre and 1 point on a share nine times in ten, but another choice of orbitals often changes a share by 10 to 60% of itself, and typically moves a centre by 0.1 eV, or by 0.3 for an early metal's d and 0.7 for a metal's p."}, "notes": ["Our DFT code projects the states on free atoms' orbitals, made orthogonal by Löwdin's method, and our own script averages over energy, so counts and shares are approximate.", "A shell's centre is the mean energy of the middle 80% of its filled states, over all its element's atoms, and its marks are the means around their 10% and 90% points. Its count includes its share of the bonds, so a formally empty shell has one too.", "Energies are from the Fermi level, and states are counted down to −12 eV, or −17 for Sc 3d, As 4s and As 4p. A shell may have gaps between its marks, so its centre is a mean and needn't be a level. Weight in a distant band can pull a mark far out, and the centre too.", "Densities of states are of both spins, and are converged to about 5%, except beside narrow peaks and in dips. Those at the Fermi level are averaged over about 0.1 eV, so beside a steep edge they take in its tail.", "The rest of the states lies in shells that aren't named, such as most elements' outer s, or in no orbital, as between the atoms. Most metals' empty p shells aren't projected on, so their neighbours' counts and shares take in part of that weight.", "The empty d shell of Sr is projected on for the shares, and not for the counts.", "The d shells of Sr and Sc are wide enough to take in part of the neighbours' states, so their weight in the filled states and at the Fermi level can be too high."], "structure": {"cell": {"a": 4.262, "c": 10.336}, "sites": [["Sr", "2g", 0, 0.5, 0.269], ["Sc", "1a", 0, 0, 0], ["Ni", "1b", 0.5, 0.5, 0], ["Ni", "2g", 0, 0.5, 0.605], ["As", "1c", 0.5, 0.5, 0.5], ["As", "1d", 0, 0, 0.5], ["As", "2g", 0, 0.5, 0.8509]], "relaxed_in": "r²SCAN", "starting_structure": "a calculated one from the Alexandria database"}, "values": {"filled_shells": {"Sc 3d": {"electrons_per_atom": 1.9, "centre_eV": -2.16, "lower_mark_eV": -6.6, "upper_mark_eV": -0.4}, "Ni 3d": {"electrons_per_atom": 8.9, "centre_eV": -1.72, "lower_mark_eV": -3.5, "upper_mark_eV": -0.7}, "As 4s": {"electrons_per_atom": 1.7, "centre_eV": -11.27, "lower_mark_eV": -12.8, "upper_mark_eV": -7.6}, "As 4p": {"electrons_per_atom": 4.1, "centre_eV": -3.45, "lower_mark_eV": -5.6, "upper_mark_eV": -1.1}}, "states_at_the_fermi_level_per_eV_per_atom": 0.4, "mean_states_per_eV_per_atom_in_ranges_from_the_fermi_level": {"−1.5 to 0 eV": 1.05, "−0.3 to 0 eV": 0.52, "0 to 0.3 eV": 0.29, "0 to 1.5 eV": 0.34}, "shares_at_the_fermi_level_percent": {"Ni 3d": 52, "As 4p": 25, "Sc 3d": 10, "Sr 4d": 6, "As 4s": 2, "the rest": 4}, "states_at_the_fermi_level_per_eV_per_atom_of_its_element": {"Sr 4d": 0.12, "Sc 3d": 0.42, "Ni 3d": 0.7, "As 4s": 0.022, "As 4p": 0.25}}, "ground_state": {"method": "r²SCAN", "program": "our DFT code", "energy_above_hull_meV_per_atom": 93, "magnetic_order": "none"}, "notes_on_the_results": {"notes": ["Within 1.5 eV of the Fermi level the density of states, per eV and atom and averaged over about 0.1 eV, is highest (1.60) at −1.25 eV. It stays above half of that from −2.08 to −0.58 eV, which reaches beyond those 1.5 eV. Within 1.5 eV of the Fermi level it is lowest (0.18) at +0.60 eV."]}, "run_times": {"this_property": ["Our DFT code, r²SCAN single point with density of states, 2 runs (10 atoms, 256 k-points, 1,792-point k-mesh for the density of states): 37 to 53 s each on 16 vCPUs.", "Of these, the runs added for the analysis of the shells (methods run: r²SCAN) used 9.9 vCPU-minutes.", "Of these, the runs added for the analysis of the Fermi level (methods run: r²SCAN) used 14 vCPU-minutes.", "A calculation may also rest on runs that weren't added for it."]}}